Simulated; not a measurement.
{"formula": "LaGdO2", "space_group": "R-3m", "property": "plasma frequency and Fermi velocity", "method": {"name": "r²SCAN", "program": "The DFT code and BoltzTraP2 26.3.1", "known_error": "In our tests on 28 metals, its plasma frequencies missed the measured ones by 13% in the median and were mostly too high, most of all in the magnets Fe and FeSn, at 1.7 and 2.6 times the measured."}, "notes": ["BoltzTraP2 interpolated the bands from 1162 irreducible k-points. The sums over the Fermi surface are at 300 K, without spin–orbit coupling, averaged over magnetic domains. The plasma frequency is Drude's, unscreened. All electrons are taken to have one mean free path λ, which isn't calculated. Correlations that make electrons heavier are left out.", "These are the figures of the magnetic order that is given, and can change much with that order.", "The remaining notes are on the crystal's structure and ground state.", "Without a U, r²SCAN can turn an insulating oxide or halide with moments into a metal.", "r²SCAN can choose the wrong magnetic order in a metal."], "structure": {"cell": {"a": 3.508, "c": 17.949}, "sites": [["La", "3a", 0, 0, 0], ["Gd", "3b", 0, 0, 0.5], ["O", "6c", 0, 0, 0.2347]], "relaxed_in": "r²SCAN", "starting_structure": "a calculated one from the Alexandria database"}, "values": {"plasma_frequency_eV": 3.37, "rms_fermi_velocity_1e5_m_per_s": 5.09, "resistivity_times_mean_free_path_1e-16_ohm_m2": 23.5, "lowest_plasma_frequency_eV": 2.29, "highest_plasma_frequency_eV": 3.79, "resistivity_times_mean_free_path_along_best_axis_1e-16_ohm_m2": 19.0, "resistivity_times_mean_free_path_along_worst_axis_1e-16_ohm_m2": 44.7}, "ground_state": {"method": "r²SCAN", "program": "dft", "energy_above_hull_meV_per_atom": 32, "magnetic_order": "antiferromagnetic"}, "notes_on_the_results": {"notes": ["The plasma frequency is 3.79 eV in the ab plane and 2.29 along c, with a root mean square of 3.37.", "The resistivity times λ is 19.0 × 10⁻¹⁶ Ω m² in the ab plane and 44.7 along c, with a harmonic mean of 23.5."]}, "run_times": {"this_property": ["r²SCAN single point with band energies, 6 runs (8 atoms, 2,000 k-points, spin-polarised): from 21 s (bands at 581 k-points) to 58 s (bands at 440 k-points) on 16 vCPUs (AMD EPYC), summing to 3.7 min.", "BoltzTraP2, band interpolation and Boltzmann transport, 3 runs (8 atoms, 8 bands): from 6 s (168 irreducible k-points) to 12 s (1,162 irreducible k-points) on 4 vCPUs (Intel Xeon), summing to 24 s.", "Together these used 61 vCPU-minutes."]}}